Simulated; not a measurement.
{"formula": "KAgCO3", "space_group": "Ibca", "property": "infrared spectrum", "method": {"name": "r²SCAN, from the harmonic vibrations at Γ and the Born charges", "program": "dft", "known_error": "In our tests of r²SCAN on 200 measured infrared and Raman lines of 41 crystals, half of the frequencies were within 1.6% and nine in ten within 7%, soft ones worst, but no intensity was compared with a measurement."}, "notes": ["By symmetry, the optical modes are 7Ag + 8B1g + 10B2g + 11B3g, seen in Raman spectra alone; 7B1u + 9B2u + 10B3u, seen in infrared spectra alone; and 7Au, seen in neither.", "Only a few kinds of bond are examined in naming a mode's motion, so it may also stretch others.", "The lines are at their harmonic, transverse frequencies. Stability away from Γ wasn't calculated. Intensities are areas, averaged over directions and for a mole of the formula as it's written. A relative one has the largest as 100, and is null where symmetry forbids the line. Brackets give the direction of the field that is absorbed. Only the main shares of the kinetic energy are given.", "The remaining notes are on the crystal's structure and ground state.", "r²SCAN puts Cu's and Ag's filled d levels too high, so such a compound's gap is typically 0.8 to 1.5 eV too narrow, and can close."], "values": {"infrared_active_lines": 26, "strongest_line_cm-1": 1473, "its_intensity_km_per_mol": 1383, "total_intensity_km_per_mol": 3235, "highest_polar_longitudinal_frequency_cm-1": 1559, "lines": [{"frequency_cm-1": 48, "symmetry": "B3g", "relative_intensity": null, "raman_active": true, "kinetic_energy": "Ag 69%, O 17%"}, {"frequency_cm-1": 53, "symmetry": "B3g", "relative_intensity": null, "raman_active": true, "kinetic_energy": "O 34%, K 30%, Ag 28%"}, {"frequency_cm-1": 59, "symmetry": "Ag", "relative_intensity": null, "raman_active": true, "kinetic_energy": "Ag 96%"}, {"frequency_cm-1": 61, "symmetry": "B2g", "relative_intensity": null, "raman_active": true, "kinetic_energy": "O 48%, K 40%", "motion": "shifts CO₃ groups"}, {"frequency_cm-1": 62, "symmetry": "B3u (∥ a)", "relative_intensity": 0, "raman_active": false, "kinetic_energy": "Ag 63%, O 18%, K 16%"}, {"frequency_cm-1": 67, "symmetry": "B2u (∥ b)", "relative_intensity": 0, "raman_active": false, "kinetic_energy": "Ag 42%, K 33%, O 21%"}, {"frequency_cm-1": 68, "symmetry": "B1u (∥ c)", "relative_intensity": 0, "raman_active": false, "kinetic_energy": "Ag 97%"}, {"frequency_cm-1": 70, "symmetry": "B1g", "relative_intensity": null, "raman_active": true, "kinetic_energy": "Ag 71%, O 22%"}, {"frequency_cm-1": 75, "symmetry": "B1g", "relative_intensity": null, "raman_active": true, "kinetic_energy": "Ag 94%"}, {"frequency_cm-1": 99, "symmetry": "B3g", "relative_intensity": null, "raman_active": true, "kinetic_energy": "Ag 64%, O 30%"}, {"frequency_cm-1": 99, "symmetry": "B2g", "relative_intensity": null, "raman_active": true, "kinetic_energy": "K 53%, O 26%, Ag 15%"}, {"frequency_cm-1": 109, "symmetry": "B2u (∥ b)", "relative_intensity": 0, "raman_active": false, "kinetic_energy": "K 62%, O 29%"}, {"frequency_cm-1": 109, "symmetry": "B3u (∥ a)", "relative_intensity": 0, "raman_active": false, "kinetic_energy": "Ag 42%, O 36%, K 18%"}, {"frequency_cm-1": 115, "symmetry": "Au", "relative_intensity": null, "raman_active": false, "kinetic_energy": "Ag 81%"}, {"frequency_cm-1": 116, "symmetry": "B2g", "relative_intensity": null, "raman_active": true, "kinetic_energy": "Ag 79%"}, {"frequency_cm-1": 127, "symmetry": "B3u (∥ a)", "relative_intensity": 0, "raman_active": false, "kinetic_energy": "K 72%, O 21%"}, {"frequency_cm-1": 129, "symmetry": "Au", "relative_intensity": null, "raman_active": false, "kinetic_energy": "K 79%, Ag 17%"}, {"frequency_cm-1": 135, "symmetry": "B1g", "relative_intensity": null, "raman_active": true, "kinetic_energy": "K 95%"}, {"frequency_cm-1": 136, "symmetry": "B1u (∥ c)", "relative_intensity": 0, "raman_active": false, "kinetic_energy": "O 58%, K 31%", "motion": "turns CO₃ groups"}, {"frequency_cm-1": 137, "symmetry": "B3g", "relative_intensity": null, "raman_active": true, "kinetic_energy": "K 60%, O 32%"}, {"frequency_cm-1": 142, "symmetry": "Ag", "relative_intensity": null, "raman_active": true, "kinetic_energy": "K 57%, O 41%"}, {"frequency_cm-1": 146, "symmetry": "B2u (∥ b)", "relative_intensity": 6, "raman_active": false, "kinetic_energy": "O 48%, K 43%"}, {"frequency_cm-1": 147, "symmetry": "B3g", "relative_intensity": null, "raman_active": true, "kinetic_energy": "K 59%, O 29%"}, {"frequency_cm-1": 148, "symmetry": "B2g", "relative_intensity": null, "raman_active": true, "kinetic_energy": "O 59%, K 35%"}, {"frequency_cm-1": 158, "symmetry": "B3u (∥ a)", "relative_intensity": 0, "raman_active": false, "kinetic_energy": "O 54%, K 30%"}, {"frequency_cm-1": 166, "symmetry": "B1u (∥ c)", "relative_intensity": 4, "raman_active": false, "kinetic_energy": "K 50%, O 43%"}, {"frequency_cm-1": 168, "symmetry": "Ag", "relative_intensity": null, "raman_active": true, "kinetic_energy": "O 54%, K 43%"}, {"frequency_cm-1": 177, "symmetry": "B3g", "relative_intensity": null, "raman_active": true, "kinetic_energy": "O 79%, K 18%", "motion": "turns CO₃ groups"}, {"frequency_cm-1": 178, "symmetry": "B2u (∥ b)", "relative_intensity": 2, "raman_active": false, "kinetic_energy": "O 82%", "motion": "turns CO₃ groups"}, {"frequency_cm-1": 180, "symmetry": "B2g", "relative_intensity": null, "raman_active": true, "kinetic_energy": "K 54%, O 40%"}, {"frequency_cm-1": 189, "symmetry": "B3u (∥ a)", "relative_intensity": 7, "raman_active": false, "kinetic_energy": "O 62%, K 29%"}, {"frequency_cm-1": 190, "symmetry": "B3u (∥ a)", "relative_intensity": 1, "raman_active": false, "kinetic_energy": "O 77%, K 16%"}, {"frequency_cm-1": 202, "symmetry": "B2u (∥ b)", "relative_intensity": 0, "raman_active": false, "kinetic_energy": "O 62%, K 29%"}, {"frequency_cm-1": 203, "symmetry": "B2g", "relative_intensity": null, "raman_active": true, "kinetic_energy": "O 87%", "motion": "turns CO₃ groups"}, {"frequency_cm-1": 208, "symmetry": "Au", "relative_intensity": null, "raman_active": false, "kinetic_energy": "O 89%", "motion": "turns CO₃ groups"}, {"frequency_cm-1": 213, "symmetry": "B1g", "relative_intensity": null, "raman_active": true, "kinetic_energy": "O 96%", "motion": "turns CO₃ groups"}, {"frequency_cm-1": 223, "symmetry": "B3g", "relative_intensity": null, "raman_active": true, "kinetic_energy": "O 72%, K 18%"}, {"frequency_cm-1": 260, "symmetry": "B2u (∥ b)", "relative_intensity": 0, "raman_active": false, "kinetic_energy": "O 97%", "motion": "turns CO₃ groups"}, {"frequency_cm-1": 266, "symmetry": "B2g", "relative_intensity": null, "raman_active": true, "kinetic_energy": "O 93%", "motion": "turns CO₃ groups"}, {"frequency_cm-1": 283, "symmetry": "Au", "relative_intensity": null, "raman_active": false, "kinetic_energy": "O 83%, C 16%", "motion": "shifts CO₃ groups"}, {"frequency_cm-1": 310, "symmetry": "Ag", "relative_intensity": null, "raman_active": true, "kinetic_energy": "O 77%, C 22%", "motion": "shifts CO₃ groups"}, {"frequency_cm-1": 319, "symmetry": "B3g", "relative_intensity": null, "raman_active": true, "kinetic_energy": "O 71%, Ag 28%", "motion": "turns CO₃ groups"}, {"frequency_cm-1": 320, "symmetry": "B3u (∥ a)", "relative_intensity": 0, "raman_active": false, "kinetic_energy": "O 71%, Ag 27%", "motion": "turns CO₃ groups"}, {"frequency_cm-1": 361, "symmetry": "B1g", "relative_intensity": null, "raman_active": true, "kinetic_energy": "O 55%, Ag 30%", "motion": "shifts CO₃ groups"}, {"frequency_cm-1": 364, "symmetry": "B1u (∥ c)", "relative_intensity": 9, "raman_active": false, "kinetic_energy": "O 53%, Ag 33%", "motion": "shifts CO₃ groups"}, {"frequency_cm-1": 692, "symmetry": "Ag", "relative_intensity": null, "raman_active": true, "kinetic_energy": "O 94%", "motion": "bends CO₃ groups"}, {"frequency_cm-1": 693, "symmetry": "Au", "relative_intensity": null, "raman_active": false, "kinetic_energy": "O 94%", "motion": "bends CO₃ groups"}, {"frequency_cm-1": 695, "symmetry": "B1g", "relative_intensity": null, "raman_active": true, "kinetic_energy": "O 94%", "motion": "bends CO₃ groups"}, {"frequency_cm-1": 697, "symmetry": "B1u (∥ c)", "relative_intensity": 0, "raman_active": false, "kinetic_energy": "O 95%", "motion": "bends CO₃ groups"}, {"frequency_cm-1": 730, "symmetry": "B2g", "relative_intensity": null, "raman_active": true, "kinetic_energy": "O 91%", "motion": "bends CO₃ groups"}, {"frequency_cm-1": 732, "symmetry": "B2u (∥ b)", "relative_intensity": 0, "raman_active": false, "kinetic_energy": "O 91%", "motion": "bends CO₃ groups"}, {"frequency_cm-1": 745, "symmetry": "B3u (∥ a)", "relative_intensity": 1, "raman_active": false, "kinetic_energy": "O 88%", "motion": "bends CO₃ groups"}, {"frequency_cm-1": 747, "symmetry": "B3g", "relative_intensity": null, "raman_active": true, "kinetic_energy": "O 88%", "motion": "bends CO₃ groups"}, {"frequency_cm-1": 834, "symmetry": "B3g", "relative_intensity": null, "raman_active": true, "kinetic_energy": "C 80%, O 20%", "motion": "bends CO₃ groups"}, {"frequency_cm-1": 834, "symmetry": "B2u (∥ b)", "relative_intensity": 3, "raman_active": false, "kinetic_energy": "C 80%, O 20%", "motion": "bends CO₃ groups"}, {"frequency_cm-1": 835, "symmetry": "B2g", "relative_intensity": null, "raman_active": true, "kinetic_energy": "C 79%, O 20%", "motion": "bends CO₃ groups"}, {"frequency_cm-1": 835, "symmetry": "B3u (∥ a)", "relative_intensity": 2, "raman_active": false, "kinetic_energy": "C 79%, O 21%", "motion": "bends CO₃ groups"}, {"frequency_cm-1": 1081, "symmetry": "Au", "relative_intensity": null, "raman_active": false, "kinetic_energy": "O 99%", "motion": "stretches C–O symmetrically"}, {"frequency_cm-1": 1085, "symmetry": "Ag", "relative_intensity": null, "raman_active": true, "kinetic_energy": "O 100%", "motion": "stretches C–O symmetrically"}, {"frequency_cm-1": 1086, "symmetry": "B1g", "relative_intensity": null, "raman_active": true, "kinetic_energy": "O 99%", "motion": "stretches C–O symmetrically"}, {"frequency_cm-1": 1088, "symmetry": "B1u (∥ c)", "relative_intensity": 1, "raman_active": false, "kinetic_energy": "O 99%", "motion": "stretches C–O symmetrically"}, {"frequency_cm-1": 1363, "symmetry": "B3u (∥ a)", "relative_intensity": 55, "raman_active": false, "kinetic_energy": "C 72%, O 28%", "motion": "stretches C–O antisymmetrically"}, {"frequency_cm-1": 1367, "symmetry": "B3g", "relative_intensity": null, "raman_active": true, "kinetic_energy": "C 72%, O 28%", "motion": "stretches C–O antisymmetrically"}, {"frequency_cm-1": 1373, "symmetry": "B2g", "relative_intensity": null, "raman_active": true, "kinetic_energy": "C 73%, O 27%", "motion": "stretches C–O antisymmetrically"}, {"frequency_cm-1": 1380, "symmetry": "B2u (∥ b)", "relative_intensity": 40, "raman_active": false, "kinetic_energy": "C 72%, O 28%", "motion": "stretches C–O antisymmetrically"}, {"frequency_cm-1": 1461, "symmetry": "Au", "relative_intensity": null, "raman_active": false, "kinetic_energy": "C 72%, O 28%", "motion": "stretches C–O antisymmetrically"}, {"frequency_cm-1": 1462, "symmetry": "B1g", "relative_intensity": null, "raman_active": true, "kinetic_energy": "C 72%, O 28%", "motion": "stretches C–O antisymmetrically"}, {"frequency_cm-1": 1473, "symmetry": "B1u (∥ c)", "relative_intensity": 100, "raman_active": false, "kinetic_energy": "C 73%, O 27%", "motion": "stretches C–O antisymmetrically"}, {"frequency_cm-1": 1554, "symmetry": "Ag", "relative_intensity": null, "raman_active": true, "kinetic_energy": "C 71%, O 29%", "motion": "stretches C–O antisymmetrically"}]}, "structure": {"cell": {"a": 5.686, "b": 5.882, "c": 20.579}, "sites": [["K", "8e", 0, 0.25, 0.1807], ["Ag", "8d", 0.25, 0.1351, 0], ["C", "8e", 0, 0.25, 0.3727], ["O", "8e", 0, 0.25, 0.3108], ["O", "16f", 0.1431, 0.115, 0.9028]], "relaxed_in": "r²SCAN", "starting_structure": "a measured one from the Crystallography Open Database"}, "ground_state": {"method": "r²SCAN", "program": "dft", "energy_above_hull_meV_per_atom": 0, "magnetic_order": "none"}, "notes_on_the_results": {"notes": ["The Born charges, as means over directions and each element's atoms, are 1.27 for K, 1.01 for Ag, 2.18 for C and −1.49 for O. A line's dipole needn't follow from the mean Born charges, since their principal values run from 0.79 to 1.30 for Ag, from 0.40 to 3.15 for C and from −2.81 to −0.74 for O."]}, "run_times": {"this_property": ["r²SCAN DFPT Γ-point phonons, permittivity and Born charges with their ground state (24 atoms, 48 k-points, further k-points of its own for the field's response): 71 s on 16 vCPUs (Intel Xeon)."]}}